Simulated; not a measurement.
{"formula": "La4AuGeN", "space_group": "Cmcm", "property": "orbital make-up of the electronic states", "method": {"name": "r²SCAN, with Löwdin's projections of the states", "program": "our DFT code", "known_error": "In our tests on 61 crystals, our DFT code and VASP agreed within 0.05 eV on a centre and 1 point on a share nine times in ten, but another choice of orbitals often changes a share by 10 to 60% of itself, and typically moves a centre by 0.1 eV, or by 0.3 for an early metal's d and 0.7 for a metal's p."}, "notes": ["Our DFT code projects the states on free atoms' orbitals, made orthogonal by Löwdin's method, and our own script averages over energy, so counts and shares are approximate.", "A shell's centre is the mean energy of the middle 80% of its filled states, over all its element's atoms, and its marks are the means around their 10% and 90% points. Its count includes its share of the bonds, so a formally empty shell has one too.", "What a shell has below the lowest energy that is counted, as in the 2s bands of N, O and F, is left out, so its count can be short.", "Energies are from the Fermi level, and states are counted down to −12 eV, or −17 for Ge 4s. A shell may have gaps between its marks, so its centre is a mean and needn't be a level. Weight in a distant band can pull a mark far out, and the centre too.", "Densities of states are of both spins, and are converged to about 5%, except beside narrow peaks and in dips. Those at the Fermi level are averaged over about 0.1 eV, so beside a steep edge they take in its tail.", "The rest of the states lies in shells that aren't named, such as most elements' outer s, or in no orbital, as between the atoms. Most metals' empty p shells aren't projected on, so their neighbours' counts and shares take in part of that weight.", "The d shell of La is wide enough to take in part of the neighbours' states, so its weight in the filled states and at the Fermi level can be too high.", "The f shell of La is empty in the free atom, so its count is mixed in from other states, and its weight in the filled states and at the Fermi level depends much on the projection.", "These states are calculated without spin–orbit coupling, which would split Au 5d."], "caution": "The crystal's structure or ground state is in some doubt; see the notes after the results.", "structure": {"cell": {"a": 7.134, "b": 15.264, "c": 7.113}, "sites": [["La", "4c", 0, 0.0702, 0.25], ["La", "4c", 0, 0.4239, 0.25], ["La", "8d", 0.25, 0.25, 0], ["Au", "4c", 0, 0.8838, 0.25], ["Ge", "4c", 0, 0.6238, 0.25], ["N", "4c", 0, 0.2587, 0.25]], "relaxed_in": "r²SCAN", "starting_structure": "a calculated one from the Alexandria database"}, "values": {"filled_shells": {"La 5d": {"electrons_per_atom": 1.9, "centre_eV": -1.96, "lower_mark_eV": -5.0, "upper_mark_eV": -0.3}, "La 4f": {"electrons_per_atom": 0.2, "centre_eV": -1.99, "lower_mark_eV": -4.4, "upper_mark_eV": -0.4}, "Au 5d": {"electrons_per_atom": 9.5, "centre_eV": -4.81, "lower_mark_eV": -5.1, "upper_mark_eV": -4.5}, "Ge 4s": {"electrons_per_atom": 1.4, "centre_eV": -7.84, "lower_mark_eV": -8.2, "upper_mark_eV": -7.2}, "Ge 4p": {"electrons_per_atom": 3.1, "centre_eV": -1.6, "lower_mark_eV": -2.4, "upper_mark_eV": -0.8}, "N 2p": {"electrons_per_atom": 3.9, "centre_eV": -3.05, "lower_mark_eV": -4.0, "upper_mark_eV": -1.9}}, "states_at_the_fermi_level_per_eV_per_atom": 0.16, "mean_states_per_eV_per_atom_in_ranges_from_the_fermi_level": {"−1.5 to 0 eV": 0.6, "−0.3 to 0 eV": 0.5, "0 to 0.3 eV": 0.27, "0 to 1.5 eV": 1.04}, "shares_at_the_fermi_level_percent": {"La 5d": 77, "La 4f": 6, "Ge 4p": 3, "Au 5d": 3, "N 2p": 1, "the rest": 10}, "states_at_the_fermi_level_per_eV_per_atom_of_its_element": {"La 5d": 0.22, "La 4f": 0.016, "Au 5d": 0.028, "Ge 4s": 0.002, "Ge 4p": 0.039, "N 2p": 0.014}}, "ground_state": {"method": "r²SCAN", "program": "our DFT code", "energy_above_hull_meV_per_atom": 57, "magnetic_order": "none"}, "notes_on_the_results": {"notes": ["Within 1.5 eV of the Fermi level the density of states, per eV and atom and averaged over about 0.1 eV, is highest (2.69) at the upper end of that range. Within 1.5 eV of the Fermi level it is lowest (0.13) at +0.05 eV.", "The remaining notes are on the crystal's structure and ground state.", "The ground state's bands, in r²SCAN, touch or overlap only slightly, and that functional can close a real gap."]}, "run_times": {"this_property": ["Our DFT code, r²SCAN single point with density of states (14 atoms, 180 k-points, 900-point k-mesh for the density of states): 37 s on 16 vCPUs (AMD EPYC)."]}}